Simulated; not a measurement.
{"formula": "Ba9Y2Si6O24", "space_group": "R-3", "property": "band gap under pressure", "method": {"name": "r²SCAN, from cells of slightly less and more volume with the shape and atoms relaxed, at 0 K", "program": "dft", "known_error": "In our tests of r²SCAN on nine mostly stiff crystals without moments, the gap's dE/d ln V was on average 1.0 eV from the measured one and its dE/dP 7 meV per GPa, though a soft crystal's error per GPa can be many times that."}, "notes": ["The remaining notes are on the crystal's structure and ground state.", "The gap in r²SCAN is typically 20 to 30% too narrow, by our tests."], "caution": "Some of these results are doubtful; see the notes after them.", "values": {"gap_slope_with_pressure_meV_per_GPa": null, "gap_slope_with_log_volume_eV": null, "least_direct_gap_slope_with_log_volume_eV": -4.01, "hydrostatic_bulk_modulus_GPa": 80.3}, "structure": {"cell": {"a": 10.039, "c": 22.222}, "sites": [["Ba", "3a", 0, 0, 0], ["Ba", "6c", 0, 0, 0.3374], ["Ba", "18f", 0.0034, 0.3061, 0.5575], ["Y", "6c", 0, 0, 0.1642], ["Si", "18f", 0.0049, 0.3531, 0.4067], ["O", "18f", 0.0032, 0.1952, 0.4254], ["O", "18f", 0.0073, 0.1823, 0.7778], ["O", "18f", 0.0069, 0.8275, 0.8987], ["O", "18f", 0.0253, 0.3974, 0.3366]], "relaxed_in": "r²SCAN", "starting_structure": "a calculated one from the Materials Project"}, "ground_state": {"method": "r²SCAN", "program": "dft", "energy_above_hull_meV_per_atom": 5, "band_gap_eV": 5.32, "magnetic_order": "none"}, "notes_on_the_results": {"notes": ["With 2% less and more volume (steps of 0.02 in ln V), and the shape and atoms relaxed, the pressure changes by +1.68 and −1.53 GPa, which is a bulk modulus of 80.3 GPa. Each 1% of volume changes a by 0.33% and c by 0.34%.", "The r²SCAN gap changes by +85 meV when squeezed and by −94 meV when stretched. Those make no single slope. The squeezed side alone gives a dE/d ln V of −4.25 eV and the stretched side −4.71, and neither counts as a result.", "The least direct gap changes by +77 meV when squeezed and by −84 meV when stretched, so its dE/d ln V is −4.01 eV and its dE/dP is 50.0 meV per GPa."]}, "run_times": {"this_property": ["r²SCAN relaxation in a fixed cell, 7 runs (41 atoms, 4×4×4 k-mesh): from 24 s (3 steps) to 32 s (5 steps) on 16 vCPUs, summing to 3.2 min.", "r²SCAN single point with band energies, 3 runs (41 atoms, 16 k-points): from 18 s (bands at 27 k-points) to 20 s (bands at 26 k-points) on 16 vCPUs (AMD EPYC), summing to 56 s.", "Together these used 66 vCPU-minutes."]}}